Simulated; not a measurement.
{"formula": "Cs2CeS2Br2", "space_group": "I4/mmm", "property": "electric field gradients and quadrupole couplings", "method": {"name": "r²SCAN+rVV10", "program": "dft", "known_error": "In our tests on 74 crystals, 83 quadrupole couplings of various elements lay typically 10% from the measured ones, and within 25% four times in five, though small ones can be far off."}, "notes": ["The gradients are for atoms at rest. Vzz is the tensor's principal value of largest size. A coupling is the size of eQVzz/h, for the isotope's tabulated quadrupole moment Q (Stone, IAEA, INDC(NDS)-0833, 2021).", "Spin–orbit coupling is left out, which can move the gradients at and beside Ce. In our tests it moved some heavy elements' by next to nothing, and Bi's in Bi₂Se₃ by over half.", "The remaining notes are on the crystal's structure and ground state.", "r²SCAN leaves the 4f electron of trivalent Ce at the Fermi level, which can make an insulator a metal. A partly filled 4f shell has several states in r²SCAN, and a calculation can end in one that is up to 0.1 eV per atom above the lowest."], "caution": "The crystal's structure or ground state is in some doubt; see the notes after the results.", "values": {"sites": {"Cs": {"Vzz_1e21_V_per_m2": -1.59, "asymmetry": 0.0, "isotope": "133Cs", "quadrupole_coupling_size_MHz": 0.132, "highest_NQR_line_MHz": 0.028}, "Ce": {"Vzz_1e21_V_per_m2": null}, "S": {"Vzz_1e21_V_per_m2": -0.61, "asymmetry": 0.38, "isotope": "33S", "quadrupole_coupling_size_MHz": 1.02, "highest_NQR_line_MHz": 0.523}, "Br": {"Vzz_1e21_V_per_m2": 6.34, "asymmetry": 0.0, "Vzz_axis": "along c (towards a neighbouring Ce)", "isotope": "79Br", "quadrupole_coupling_size_MHz": 47.3, "highest_NQR_line_MHz": 23.7}}}, "structure": {"cell": {"a": 5.318, "c": 18.07}, "sites": [["Cs", "4e", 0, 0, 0.3627], ["Ce", "2a", 0, 0, 0], ["S", "4c", 0, 0.5, 0], ["Br", "4e", 0, 0, 0.1619]], "relaxed_in": "r²SCAN+rVV10", "starting_structure": "a calculated one from the Alexandria database"}, "ground_state": {"method": "r²SCAN+rVV10", "program": "dft", "energy_above_hull_meV_per_atom": 90, "magnetic_order": "none"}, "notes_on_the_results": {"notes": ["In 10²¹ V/m², Vzz comes out as +14.5 (asymmetry 0.00) at Ce. That isn't given as a value, since the f shell may be partly filled, and this calculation can't be relied on for which of its orbitals are filled.", "By Löwdin's projections, Br's p orbital along the axis of Vzz holds 1.73 electrons, and the two across it 1.82 each on average. These counts move charge from anions to cations, so they compare only between sites with like neighbours, and to about 0.03 electron. In our tests an imbalance of under 0.2 electron followed the gradient poorly.", "The remaining notes are on the crystal's structure and ground state.", "At its size, the gap in r²SCAN+rVV10 is typically 20 to 40% too narrow, by our tests, and can be under half the real one.", "Its Ce comes out tetravalent, with no moment, which is doubtful in a compound without N, O, F or Cl: in our tests Ce was trivalent in all 30 such compounds that had a gap and a measured structure, though most of their formulas ask for that. So the real crystal, if it exists, may have moments on Ce, and then a narrower gap or none, whatever the method's usual error."]}, "run_times": {"this_property": ["r²SCAN+rVV10 single point with electric field gradients (7 atoms, 147 k-points): 42 s on 4 vCPUs (Intel Xeon).", "r²SCAN+rVV10 single point (7 atoms, 147 k-points): 42 s on 4 vCPUs (Intel Xeon).", "Together these used 5.6 vCPU-minutes."]}}